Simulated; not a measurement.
{"material": "amorphous SiO₂/largely crystalline HfO₂ with an oxide layer of 75% Sc and 25% Ta", "family": "dipole layers between amorphous silica and largely crystalline hafnia", "design": {"dopant": "Ta", "codopant": "Sc", "share": 75}, "added_cations_1e14_per_cm2": {"Sc": 5.44, "Ta": 1.81}, "method": "Learned potentials made this structure. NEP89 quenched the two films, and PET-MAD relaxed them, and then, with every mass set to 25 u, melted the middle of the stack at 5000 K, held it at 3200 K for 4.5 ps, cooled it to 1400 K in 9 ps and then to 100 K, and relaxed it. r²SCAN at 500 eV (PAW, Γ point, dipole correction) then relaxed it for up to 12 steps, towards 0.12 eV/Å. Atoms tagged 0 stayed where the potentials put them, and those tagged 2 moved as one body. The undoped stacks' and crystalline oxides' values were calculated beforehand in the DFT code, with the same PAW files. A threshold shift is the vacuum step of a blank, which is the same stack with a layer of HfO₂, less this stack's.", "check_against_measurements": "This method missed its check: for six elements, differences between mean shifts were 0.32 V off, where 0.25 was allowed and predicting no change gives 0.44. That supports a large change's direction, and not its size. The other quantities are unchecked. Measured with Sc alone, in other stacks: −0.05 V for a whole film of its oxide, with fixed charge taken out (Adachi et al., ECS Transactions 11(4), 157, 2007).", "limits": "There is no silicon channel, gate metal or fixed charge, and the layer was put at the interface by hand. The potentials have no explicit long-range electrostatics. PET-MAD's energies favour large dipoles more than r²SCAN's do, so it probably exaggerates differences between layers. The slab's free faces can set its gap. The melt's height is fixed by an assumed volume for each oxide, which the added thickness mostly repeats.", "note": "This is one small glass. Its step scatters from glass to glass by 0.6 to 1.2 V, depending on the layer, so only the mean of many is a prediction. A state's shares are as the DFT code divides it among the atoms, and another division would give other shares.", "zero_of_the_shifts": "The blank only adds HfO₂ to HfO₂, which should shift nothing, yet its vacuum step lies 0.26 ± 0.05 V from that of the stack with no layer, for an unknown cause. So the zero of these shifts is unsure by about that much, and those from the blank were mostly more negative than the measured ones. This layer's mean shift is negative from the blank and positive from the stack with no layer, so the calculation doesn't show which way it moves a threshold.", "threshold_shift_of_all_cells_V": {"mean": -0.131, "standard_error": 0.081, "cells": 126, "mean_from_the_stack_with_no_layer": 0.129}, "r2SCAN": {"vacuum_step_hafnia_less_silica_eV": -0.961, "slab_gap_eV": 3.936, "highest_filled_state_shares": {"Si": 0.0, "O": 0.95, "Hf": 0.04, "Sc": 0.0, "Ta": 0.0}, "lowest_empty_state_shares": {"Si": 0.0, "O": 0.35, "Hf": 0.12, "Sc": 0.03, "Ta": 0.5}, "threshold_shift_V": -0.458, "largest_force_left_eV_per_angstrom": 0.112, "dopants": {"Sc": {"effective_coordination_number": 4.8, "oxygen_bond_angstrom": 2.074, "share_of_its_oxygens_on_Si": 0.23, "share_of_its_oxygens_on_Hf": 0.64}, "Ta": {"effective_coordination_number": 4.93, "oxygen_bond_angstrom": 1.916, "share_of_its_oxygens_on_Si": 0.2, "share_of_its_oxygens_on_Hf": 0.6}}, "Si_O_Si_bridges": 43, "oxygens_on_one_Si": 10, "O_O_bonds": 0}, "structure_from_the_learned_potentials": {"cell_angstrom": [10.5, 10.5, 29.0], "elements": "Si O O Si Si Si Si O O Si Si O Si O O O O O O Si O O Si O O O O Si O Si O Si O O O O O O Si O O O Si O Si O Si Si O Si O Si Si O O Si O O O O O O O Si O Si O O O O O O O O O Hf Hf Hf O O O Hf O Hf O Hf O Hf Hf Hf O O O Hf O O Hf Hf O O Hf Hf O O O Hf O O Hf O O Hf O O O O O Hf Hf O O Hf O O Hf O O Hf Hf O O O O O O O O O O O Hf O O O O O O Sc Sc O Ta Sc O O O O O Sc Sc O Ta O O Sc O O", "tags": "0001100000110101011101100110010111110111010011111000110111100100101010101212122222122221221121121121212111221112112121221122122221112112112111221111111111111111111111", "positions_angstrom": [[0.76, 0.581, 5.908], [4.452, 4.374, 8.074], [8.65, 3.185, 6.797], [7.864, 1.503, 13.524], [10.17, 5.494, 10.056], [4.683, 7.5, 6.608], [5.706, 1.906, 6.001], [0.191, 9.733, 6.615], [2.17, 0.05, 5.256], [8.631, 1.666, 6.208], [7.377, 5.937, 10.662], [4.81, 8.121, 10.365], [9.533, 9.768, 7.758], [0.152, 6.327, 14.701], [4.379, 6.017, 5.995], [0.917, 4.828, 10.782], [1.183, 1.844, 6.834], [10.26, 1.609, 16.641], [8.943, 5.846, 11.065], [8.705, 9.292, 12.129], [5.341, 3.475, 5.736], [5.742, 10.238, 9.359], [6.609, 3.408, 11.862], [3.704, 10.429, 7.511], [3.813, 7.754, 7.964], [5.423, 8.797, 16.13], [0.098, 7.018, 9.535], [9.352, 4.511, 7.401], [2.787, 3.875, 6.097], [2.472, 5.181, 11.159], [4.206, 8.718, 5.617], [9.089, 2.711, 16.29], [2.916, 1.173, 15.347], [7.955, 2.836, 12.588], [2.678, 2.909, 17.85], [7.479, 9.091, 11.036], [7.197, 1.58, 5.458], [6.605, 6.669, 11.899], [3.574, 3.39, 9.169], [6.838, 4.397, 10.605], [8.646, 0.603, 7.451], [3.937, 1.804, 9.393], [1.56, 3.396, 7.045], [2.054, 3.38, 8.59], [3.435, 7.749, 9.561], [3.476, 3.976, 10.682], [0.479, 8.539, 10.037], [5.156, 1.063, 12.505], [2.113, 8.699, 9.942], [7.62, 7.162, 7.756], [9.89, 1.242, 5.215], [4.726, 0.668, 8.541], [5.868, 9.312, 10.686], [5.222, 10.062, 11.946], [8.622, 8.436, 7.753], [2.814, 2.136, 14.043], [7.164, 6.732, 9.267], [3.623, 1.345, 12.864], [6.275, 1.116, 13.708], [9.582, 4.357, 8.997], [0.354, 4.46, 6.766], [10.296, 9.726, 9.176], [4.675, 0.869, 5.281], [4.265, 4.461, 6.45], [8.764, 8.377, 13.439], [3.661, 10.243, 5.886], [2.968, 6.334, 10.127], [8.454, 5.859, 7.172], [10.274, 8.86, 11.533], [5.608, 1.663, 7.618], [5.718, 2.141, 11.42], [6.298, 7.531, 6.869], [4.957, 5.233, 20.052], [6.591, 1.55, 23.783], [9.533, 4.208, 15.933], [5.153, 1.549, 22.257], [6.337, 1.48, 18.36], [10.409, 5.044, 22.253], [6.265, 10.298, 21.97], [9.036, 5.043, 23.721], [3.74, 6.804, 21.778], [10.403, 1.548, 22.254], [8.01, 2.769, 17.556], [5.151, 8.55, 22.263], [3.738, 10.302, 21.774], [7.738, 10.297, 23.355], [8.998, 3.288, 21.77], [3.619, 6.973, 19.642], [7.741, 6.796, 23.355], [7.742, 3.293, 23.353], [0.377, 9.088, 15.661], [5.217, 7.015, 18.242], [3.78, 8.554, 23.735], [4.098, 10.359, 16.394], [7.731, 1.508, 19.846], [8.991, 6.798, 21.77], [3.622, 10.262, 19.694], [8.886, 10.176, 19.619], [1.339, 8.549, 23.782], [7.473, 4.596, 19.61], [2.488, 6.798, 23.359], [8.969, 3.245, 19.617], [6.274, 3.297, 21.962], [10.418, 10.046, 18.139], [5.084, 10.283, 18.242], [3.614, 3.195, 19.698], [1.025, 3.296, 21.962], [6.597, 5.045, 23.783], [1.02, 1.497, 18.357], [2.348, 8.625, 19.455], [10.233, 1.434, 20.005], [2.49, 3.296, 23.356], [10.479, 6.702, 17.867], [10.139, 8.479, 20.17], [1.018, 6.798, 21.969], [2.241, 4.772, 16.188], [1.016, 10.299, 21.968], [9.098, 6.859, 19.575], [2.486, 10.3, 23.359], [9.032, 8.548, 23.725], [8.441, 1.721, 15.034], [4.069, 3.368, 16.402], [3.781, 1.549, 23.731], [3.747, 3.295, 21.774], [1.314, 5.052, 17.947], [6.266, 6.799, 21.971], [1.345, 5.046, 23.782], [10.402, 8.549, 22.255], [5.158, 5.046, 22.258], [4.758, 8.577, 20.243], [1.378, 2.779, 13.733], [10.026, 5.105, 20.142], [8.988, 10.299, 21.768], [5.852, 4.252, 13.037], [0.161, 3.404, 18.413], [6.592, 8.548, 23.785], [4.969, 1.531, 20.087], [7.741, 8.458, 19.466], [1.339, 1.552, 23.784], [7.738, 10.473, 17.767], [1.46, 8.58, 17.504], [5.234, 1.667, 16.5], [3.785, 5.047, 23.727], [9.032, 1.543, 23.728], [2.435, 5.545, 12.711], [2.894, 8.665, 16.083], [2.487, 4.991, 19.576], [1.53, 4.701, 14.296], [6.854, 8.502, 17.59], [2.418, 1.524, 19.931], [6.105, 6.013, 13.62], [9.305, 10.141, 16.354], [5.183, 5.067, 16.618], [7.45, 6.029, 14.817], [3.704, 3.458, 14.459], [5.28, 3.368, 18.394], [2.5, 0.017, 17.789], [9.003, 6.281, 16.09], [0.138, 8.075, 13.984], [2.618, 6.81, 17.768], [6.112, 5.238, 18.423], [8.445, 8.314, 16.381], [7.692, 6.297, 17.831], [4.23, 7.131, 16.285], [8.657, 0.333, 12.694], [4.599, 6.722, 14.339]]}, "structure_after_r2SCAN": {"cell_angstrom": [10.5, 10.5, 29.0], "elements": "Si O O Si Si Si Si O O Si Si O Si O O O O O O Si O O Si O O O O Si O Si O Si O O O O O O Si O O O Si O Si O Si Si O Si O Si Si O O Si O O O O O O O Si O Si O O O O O O O O O Hf Hf Hf O O O Hf O Hf O Hf O Hf Hf Hf O O O Hf O O Hf Hf O O Hf Hf O O O Hf O O Hf O O Hf O O O O O Hf Hf O O Hf O O Hf O O Hf Hf O O O O O O O O O O O Hf O O O O O O Sc Sc O Ta Sc O O O O O Sc Sc O Ta O O Sc O O", "tags": "0001100000110101011101100110010111110111010011111000110111100100101010101212122222122221221121121121212111221112112121221122122221112112112111221111111111111111111111", "positions_angstrom": [[0.76, 0.581, 5.908], [4.452, 4.374, 8.074], [8.65, 3.185, 6.797], [7.954, 1.509, 13.344], [10.206, 5.496, 10.024], [4.683, 7.5, 6.608], [5.706, 1.906, 6.001], [0.191, 9.733, 6.615], [2.17, 0.05, 5.256], [8.631, 1.666, 6.208], [7.428, 5.931, 10.624], [4.854, 8.083, 10.34], [9.533, 9.768, 7.758], [0.102, 6.174, 14.523], [4.379, 6.017, 5.995], [0.936, 4.813, 10.75], [1.183, 1.844, 6.834], [10.345, 1.334, 16.465], [8.994, 5.887, 11.04], [8.764, 9.25, 12.06], [5.341, 3.475, 5.736], [5.747, 10.207, 9.324], [6.735, 3.332, 11.655], [3.704, 10.429, 7.511], [3.813, 7.754, 7.964], [5.476, 8.506, 15.921], [0.15, 6.997, 9.458], [9.352, 4.511, 7.401], [2.787, 3.875, 6.097], [2.477, 5.129, 11.209], [4.206, 8.718, 5.617], [9.257, 2.519, 16.128], [3.047, 0.554, 14.794], [8.1, 2.84, 12.405], [2.785, 2.566, 17.675], [7.546, 9.004, 10.96], [7.197, 1.58, 5.458], [6.64, 6.597, 11.878], [3.574, 3.384, 9.165], [6.95, 4.383, 10.451], [8.646, 0.603, 7.451], [3.925, 1.797, 9.381], [1.56, 3.396, 7.045], [2.054, 3.38, 8.59], [3.461, 7.719, 9.573], [3.502, 3.969, 10.673], [0.522, 8.514, 9.982], [5.268, 1.067, 12.298], [2.148, 8.695, 9.89], [7.62, 7.162, 7.756], [9.89, 1.242, 5.215], [4.726, 0.668, 8.541], [5.932, 9.258, 10.634], [5.343, 10.006, 11.919], [8.622, 8.436, 7.753], [2.901, 1.85, 13.815], [7.173, 6.754, 9.26], [3.718, 1.418, 12.458], [6.35, 1.2, 13.529], [9.582, 4.357, 8.997], [0.354, 4.46, 6.766], [10.311, 9.717, 9.165], [4.675, 0.869, 5.281], [4.265, 4.461, 6.45], [8.844, 8.408, 13.42], [3.661, 10.243, 5.886], [2.981, 6.352, 10.247], [8.454, 5.859, 7.172], [10.326, 8.776, 11.483], [5.608, 1.663, 7.618], [5.943, 2.023, 11.149], [6.298, 7.531, 6.869], [5.067, 4.981, 19.888], [6.689, 1.265, 23.598], [9.845, 3.982, 15.763], [5.251, 1.264, 22.072], [6.398, 1.189, 18.163], [10.507, 4.759, 22.068], [6.364, 10.013, 21.785], [9.134, 4.758, 23.536], [3.838, 6.519, 21.593], [10.501, 1.263, 22.069], [8.151, 2.613, 17.369], [5.249, 8.265, 22.078], [3.836, 10.017, 21.59], [7.837, 10.012, 23.17], [9.096, 3.004, 21.585], [3.709, 6.696, 19.481], [7.839, 6.511, 23.17], [7.84, 3.008, 23.168], [0.462, 8.828, 15.521], [5.296, 6.754, 18.079], [3.878, 8.269, 23.55], [4.139, 10.049, 16.152], [7.806, 1.269, 19.642], [9.09, 6.514, 21.586], [3.736, 9.974, 19.498], [8.975, 9.907, 19.442], [1.437, 8.264, 23.597], [7.615, 4.405, 19.483], [2.587, 6.514, 23.175], [9.053, 2.972, 19.431], [6.372, 3.012, 21.777], [10.5, 9.774, 17.969], [5.214, 9.96, 18.049], [3.69, 2.882, 19.522], [1.123, 3.011, 21.777], [6.695, 4.76, 23.598], [1.116, 1.201, 18.195], [2.447, 8.367, 19.284], [10.311, 1.15, 19.834], [2.588, 3.011, 23.171], [10.539, 6.476, 17.687], [10.213, 8.195, 19.98], [1.116, 6.513, 21.784], [2.282, 4.506, 16.073], [1.114, 10.014, 21.784], [9.143, 6.579, 19.405], [2.584, 10.015, 23.174], [9.13, 8.263, 23.541], [8.536, 1.696, 14.84], [4.165, 3.178, 16.294], [3.88, 1.264, 23.546], [3.845, 3.01, 21.589], [1.336, 4.805, 17.846], [6.364, 6.514, 21.787], [1.443, 4.761, 23.597], [10.501, 8.264, 22.07], [5.256, 4.761, 22.074], [4.851, 8.295, 20.06], [1.443, 2.507, 13.66], [10.18, 4.858, 19.912], [9.086, 10.014, 21.583], [5.874, 4.08, 12.821], [0.268, 3.096, 18.257], [6.69, 8.263, 23.6], [5.059, 1.233, 19.883], [7.812, 8.219, 19.296], [1.437, 1.267, 23.599], [7.829, 10.243, 17.577], [1.515, 8.29, 17.373], [5.2, 1.394, 16.367], [3.883, 4.762, 23.542], [9.13, 1.258, 23.543], [2.352, 5.351, 12.781], [2.944, 8.337, 15.966], [2.591, 4.67, 19.409], [1.314, 4.421, 14.3], [6.87, 8.295, 17.442], [2.499, 1.225, 19.781], [6.131, 5.791, 13.526], [9.385, 9.87, 16.176], [5.308, 4.833, 16.464], [7.501, 5.752, 14.705], [3.832, 3.059, 14.406], [5.406, 3.118, 18.246], [2.594, -0.242, 17.587], [9.06, 6.128, 15.932], [0.237, 7.914, 13.805], [2.667, 6.512, 17.656], [6.22, 4.99, 18.281], [8.481, 8.081, 16.244], [7.774, 6.059, 17.675], [4.272, 6.839, 16.146], [8.701, 0.316, 12.515], [4.591, 6.438, 14.206]]}, "run_times": ["melt and quench of 2 cells with the learned potential PET-MAD, 64 runs (166 atoms): 2,144 to 5,477 s each on 4 vCPUs (AMD EPYC, Intel Xeon).", "r²SCAN relaxation, 127 runs (166 atoms): 121 to 1,001 s each on 16 vCPUs (AMD EPYC, Intel Xeon).", "HSE06 single point, 4 runs (166 atoms): 422 to 528 s each on 16 vCPUs (AMD EPYC)."]}